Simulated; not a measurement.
{"formula": "Be4B", "space_group": "P4/nmm", "property": "the elastic constants, and the bulk, shear and Young's moduli, in a hybrid", "method": {"name": "small strains in a hybrid, starting from the crystal as relaxed in r²SCAN0", "program": "dft", "run_in": "r²SCAN0", "as_run": ["The DFT code strained the relaxed crystal in r²SCAN0. Its stresses are corrected for a coarse k-mesh by runs of r²SCAN. r²SCAN has next to no gap there, so a second coarse mesh checks that correction. With unscreened exchange a metal's shear constants may be further off."], "in_general": "The crystal is strained slightly along each independent direction, in the hybrid that relaxed it and its own magnetic order. Each cell's atoms are relaxed on a coarse k-mesh, and r²SCAN's change of stress on a fine one corrects for that, except in a magnetic or correlated insulator, or where a strain nearly closes r²SCAN's gap. The moduli are Hill's means at 0 K. The DFT code relaxes the crystal and each strained cell's atoms, and gives the stresses. Our own scripts combine them and fit the constants.", "caveats": ["Those differ slightly, which adds to the error of any difference between the runs, and can by itself fail a check."]}, "notes": ["The DFT code strained the relaxed crystal in r²SCAN0. Its stresses are corrected for a coarse k-mesh by runs of r²SCAN. r²SCAN has next to no gap there, so a second coarse mesh checks that correction. With unscreened exchange a metal's shear constants may be further off."], "values": {"bulk_modulus_in_GPa": 142, "shear_modulus_in_GPa": 161, "Young's_modulus_in_GPa": 351}, "structure": {"origin_choice": 2, "cell": {"a": 3.339, "c": 7.011}, "sites": [["Be", "2a", 0.75, 0.25, 0], ["Be", "2c", 0.25, 0.25, 0.4787], ["Be", "4f", 0.75, 0.25, 0.3035], ["B", "2c", 0.25, 0.25, 0.1695]], "relaxed_in": "r²SCAN0", "starting_structure": "a measured one from the Crystallography Open Database"}, "notes_on_the_results": {"notes": ["Elastic constants in GPa (atoms relaxed under strains of about 2%, x along a and y in the plane of a and b): C₁₁ = 397, C₁₂ = −14.3, C₁₃ = 51.1, C₃₃ = 311, C₄₄ = 183, C₆₆ = 119.", "A polycrystal, by Hill's mean: bulk modulus 142 GPa, shear modulus 161 GPa, Young's modulus 351 GPa, Poisson's ratio 0.09.", "With 216 k-points on the coarse mesh in place of 144, the bulk and shear moduli are 142 and 173 GPa, and single strains' stiffnesses move by up to 15%.", "Held at r²SCAN0's lattice and not its own, and with its atoms relaxed, r²SCAN gives a bulk modulus of 142 GPa and a shear modulus of 161 GPa."], "on_the_method": {"caveats": ["With 216 k-points on the coarse mesh in place of 144, the bulk and shear moduli are 142 and 173 GPa, and single strains' stiffnesses move by up to 15%."]}}, "run_times": {"this_calculation": ["r²SCAN relaxation in a fixed cell for the elastic constants, 5 runs (10 atoms, 2,312 k-points): from 9 s (4 steps) to 18 s (5 steps) on 16 vCPUs (AMD EPYC), summing to 66 s.", "r²SCAN0 relaxation in a fixed cell for the elastic constants, 4 runs (10 atoms, 144 k-points): from 49 s to 3.2 min (both of those: 5 steps) on 16 vCPUs, summing to 5.9 min.", "r²SCAN single point for the elastic constants, 8 runs (10 atoms): from 6 s (144 k-points) to 8 s (216 k-points) on 4 vCPUs (Intel Xeon), summing to 54 s.", "r²SCAN single point for the elastic constants, 4 runs (10 atoms, 2,312 k-points): 4 to 7 s each on 16 vCPUs, summing to 20 s.", "r²SCAN0 single point for the elastic constants, 4 runs (10 atoms, 216 k-points): 20 to 39 s each on 16 vCPUs, summing to 1.9 min.", "Together these used 2.5 vCPU-hours."]}}